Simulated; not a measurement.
{"defect": "Mg in place of Hf", "place": "3.1 Å from the electrode's outer plane at interface 1, in the amorphous HfO₂", "stack": "amorphous HfO₂ between TiN(001) electrodes with 5.2 more O per nm²", "series": ["Mg in place of the oxide's cation, in a stack of amorphous HfO₂ between TiN(001) electrodes with 5.2 more O per nm², by its depth", "Impurities in place of the oxide's cation at interface 1, in a stack of amorphous HfO₂ between TiN(001) electrodes with 5.2 more O per nm², by the element", "Mg in place of the oxide's cation at the interface, for amorphous HfO₂ between electrodes, by the electrode"], "model": "The clean cell has 301 atoms and an area of 116 Å², with sides of 10.8 and 10.8 Å. It repeats the electrode and the oxide with no vacuum, so it's a shorted capacitor with two interfaces, whose outer planes of metal are 20.0 Å apart. The electrode is 5 atomic planes of rock-salt TiN(001). It has r²SCAN's lattice. The oxide has 6 O atoms beyond its formula for each interface. So thin a glass lies partly in layers along the electrodes. In r²SCAN this glass's bands lie about 0.3 eV higher in its middle than near its faces, which a charged defect feels, and which the given edges average out. The learned potential PET-MAD melted the oxide and cooled it over 19 ps to its bulk's density, with springs that kept the electrode whole and the layers from mixing. r²SCAN took the lowest of 3 such stacks, tried 14 local disturbances on it (none of the last round lowered it by over 0.06 eV), and relaxed its atoms and period. It is one model, and a real interface has many structures. A barrier comes from a straight line through the oxide's inner potentials, extended towards the metal, though in a glass they can bend. ", "method": "Plane-wave PAW DFT, with waves that fade out about a cutoff of 510 eV and end at 561, a shifted 2×2×1 k-mesh and 0.2 eV of Gaussian smearing, extrapolated to none. The meta-GGA r²SCAN relaxed all the atoms. The screened hybrid HSE06, the meta-GGA LAK and the GGA PBEsol are single points on its structures. Each functional's last run had a search for lower electronic states, and a free spin unless a note says otherwise. A hybrid gives the oxide the widest gap of these, and is the least suited to the metal. The learned potential PET-MAD relaxed 12 starts at this site. r²SCAN relaxed 3 of the resulting forms. Before r²SCAN's lowest form was chosen, another learned potential relaxed 64 distortions of the best so far, and r²SCAN relaxed 2 of the new forms that it gave. The lattice is the clean stack's. Every formation energy includes r²SCAN's step to a 4×4×1 mesh, which is −0.14 eV. The oxide's band edges are its bulk's in the same functional, lined up by the potential at its inner atoms. A glass's lie in the tails of its bands. The cell is neutral, so any charge on the defect comes from the electrodes, whose Fermi level sets it. Every value is for this cell's 8.6 × 10¹³ defects per cm², with no correction to a lone defect. Inside the oxide that density favours smaller charges, lowers a positive defect's levels and raises a negative one's. No value has vibrations or temperature.", "known_errors": "Against 10 measured barriers for electrons, in stacks with stoichiometric interfaces, HSE06 was 1.34 eV off on average (42% of their size), mostly too low. That failed our check, as it did no better between like cases than predicting no change. Against 8 measured barriers for electrons, in stacks with oxidised interfaces, HSE06 was 0.80 eV off on average (25% of their size), mostly too low. That failed our check, as it did no better between like cases than predicting no change. A defect's shift of the barrier had the measured sign in 9 of 9 cases in HSE06, as a median over sites, though 7 of those medians were under 0.1 eV. No formation energy or size of a shift was checked. Where this model's barriers differ from a real gate's, a defect inside the oxide can take another charge there, and its energy differs by about its charge times that. In r²SCAN, doubling the cell's area (at one k-point) lowered the formation energies of charged defects inside the oxide by 0.07 to 0.21 eV in HfO₂ (four cases, averaging 3.5% of their mean size) and by 0.4 to 0.5 eV in SiO₂ (three, 23%). It moved two in amorphous Al₂O₃ by −0.1 and +0.7 eV, the second of which had rebuilt the small cell's glass, and two at an interface by up to 0.06 eV. A harder search, from other random starts, agreed within 0.02 eV in 22 of 23 sampled cases, and lowered one O vacancy in a glass by 1.4 eV (23%). Both used only PET-MAD. Further starts from another learned potential lowered 5 of 50 cases by over 0.1 eV, by a median of 0.4 eV (19%) and up to 4.8, and the method says whether this case had those. No search annealed, so a lower form can still be missed, above all in a glass.", "notes": ["In r²SCAN the bonding also changed over 5 Å from the defect (O152–Hf256 and O152–Hf218), which is particular to this model, and the bands' shifts include that dipole."], "conventions": "A formation energy exchanges atoms with hcp Mg and hcp Hf. A solid element has its r²SCAN structure and no spin, and a hybrid's energy for a metal is a doubtful zero. Edges and peaks count from the Fermi level, and the near atoms' places from the defect, with z rising through the oxide from interface 1 to 2. The barrier runs from the Fermi level to the oxide's conduction edge. The bands' shift fades towards a far electrode because the two are shorted. The barrier's shift follows that of the bands back to the nearer interface, and a positive one raises the electrode's effective work function. A peak is one in the density of Kohn–Sham states on the oxide's atoms near the defect, between −5 and +2.8 eV, and isn't a charge transition level. An orbital of both spins that lay wholly on those atoms would count as two states.", "the_site_in_the_clean_stack_in_r²SCAN": [{"atom": "Hf191", "bonds_angstrom": ["O 1.99", "O 2.10", "O 2.13", "O 2.16", "O 2.20", "O 2.28", "O 2.45", "N 2.75"], "bader_charge": 2.7}], "formation_energy_eV": {"HSE06": 3.17, "LAK": 2.63, "r²SCAN": 3.08, "PBEsol": 3.35}, "shift_of_that_barrier_eV": {"HSE06": 0.13, "LAK": 0.14, "r²SCAN": 0.13, "PBEsol": 0.12}, "agreement_of_the_functionals": {"formation_energy": "the same sign in all, with a spread of 0.72 eV, or 24% of its mean size", "shift_of_the_barrier": "the same sign in all, with a spread of 0.02 eV, or 15% of its mean size"}, "relaxed_structure": {"r²SCAN": {"bonds_angstrom": {"Mg302": {"O286": 1.91, "O220": 2.02, "O283": 2.03, "O213": 2.04, "O275": 2.08}}, "new_bonds_between_host_atoms_angstrom": {"O152–Hf256": 2.51, "Hf266–O268": 2.49}, "broken_bonds_angstrom": {"O152–Hf218": 3.17}, "largest_move_of_a_host_atom_angstrom": {"within 5 Å": 0.36, "beyond": 0.47}, "near_atoms_angstrom": {"Mg302": [0.0, 0.0, 0.0], "O286": [-1.35, -0.8, 1.09], "O220": [1.46, 0.69, -1.2], "O283": [0.22, 1.72, 1.06], "O213": [1.61, -0.61, 1.1], "O275": [-0.72, -1.55, -1.19], "O291": [-1.2, 2.53, -1.19], "Hf164": [3.15, 0.29, -0.06], "Hf160": [-2.56, -1.96, -0.07], "Hf131": [1.4, 1.31, 2.63], "O230": [-3.11, 0.05, -1.16], "Ti130": [1.2, 0.82, -3.0], "O268": [-2.53, 1.87, 1.12], "N105": [-0.91, 0.42, -3.23], "Ti109": [-0.5, -1.65, -2.93], "Hf280": [-2.43, 0.24, 2.41], "O196": [-0.62, 0.5, 3.36]}}}, "other_minima_without_the_electronic_search": {"r²SCAN": [{"eV_higher": 0.15, "bonded_to": "five O"}]}, "electrons": {"HSE06": {"those_edges_as_the_layer_of_defects_shifts_them_eV": {"valence": -2.62, "conduction": 2.94}, "peaks_that_it_adds_in_that_gap": "none found", "bader_electrons_gained_by_the_electrode": -0.72, "bader_charges": {"Mg302": 1.76, "O286": -1.4, "O220": -1.31, "O283": -1.38, "O213": -1.42, "O275": -1.25}, "their_changes_from_the_clean_stack": {"O286": -0.08, "O220": 0.01, "O283": -0.03, "O213": -0.07, "O275": -0.01}, "spin_on_the_near_atoms_muB": 0.0, "shift_of_the_oxide's_bands_eV_by_distance_from_that_interface": {"5 Å": 0.15, "8 Å": 0.11, "11 Å": 0.07, "13 Å": 0.08, "16 Å": 0.07}}, "LAK": {"those_edges_as_the_layer_of_defects_shifts_them_eV": {"valence": -1.99, "conduction": 2.59}, "peaks_that_it_adds_in_that_gap": [{"eV": 2.15, "state": "empty", "states_on_the_near_atoms": 0.4, "mostly_on": ["O291", "O230", "O275"]}], "bader_electrons_gained_by_the_electrode": -0.73, "bader_charges": {"Mg302": 1.76, "O286": -1.4, "O220": -1.3, "O283": -1.38, "O213": -1.42, "O275": -1.25}, "their_changes_from_the_clean_stack": {"O286": -0.08, "O220": 0.01, "O283": -0.03, "O213": -0.08, "O275": -0.01}, "spin_on_the_near_atoms_muB": 0.0, "shift_of_the_oxide's_bands_eV_by_distance_from_that_interface": {"5 Å": 0.15, "8 Å": 0.11, "11 Å": 0.07, "13 Å": 0.08, "16 Å": 0.08}}, "r²SCAN": {"those_edges_as_the_layer_of_defects_shifts_them_eV": {"valence": -1.91, "conduction": 2.53}, "peaks_that_it_adds_in_that_gap": [{"eV": 2.08, "state": "empty", "states_on_the_near_atoms": 0.4, "mostly_on": ["O291", "O230", "O275"]}], "bader_electrons_gained_by_the_electrode": -0.7, "bader_charges": {"Mg302": 1.77, "O286": -1.38, "O220": -1.28, "O283": -1.36, "O213": -1.4, "O275": -1.22}, "their_changes_from_the_clean_stack": {"O286": -0.09, "O220": 0.0, "O283": -0.03, "O213": -0.08, "O275": -0.02}, "spin_on_the_near_atoms_muB": 0.0, "shift_of_the_oxide's_bands_eV_by_distance_from_that_interface": {"5 Å": 0.14, "8 Å": 0.11, "11 Å": 0.07, "13 Å": 0.08, "16 Å": 0.07}}, "PBEsol": {"those_edges_as_the_layer_of_defects_shifts_them_eV": {"valence": -1.66, "conduction": 2.23}, "peaks_that_it_adds_in_that_gap": [{"state": "empty", "states_on_the_near_atoms": 0.4, "mostly_on": ["O291", "O230", "Hf164", "O275"]}], "bader_electrons_gained_by_the_electrode": -0.66, "bader_charges": {"Mg302": 1.74, "O286": -1.33, "O220": -1.23, "O283": -1.31, "O213": -1.35, "O275": -1.17}, "their_changes_from_the_clean_stack": {"O286": -0.09, "O220": 0.0, "O283": -0.04, "O213": -0.09, "O275": -0.02}, "spin_on_the_near_atoms_muB": 0.0, "shift_of_the_oxide's_bands_eV_by_distance_from_that_interface": {"5 Å": 0.13, "8 Å": 0.1, "11 Å": 0.06, "13 Å": 0.07, "16 Å": 0.07}}}, "run_times": ["search of the defect's forms with the learned potential PET-MAD (301 atoms): 280 s on 16 vCPUs (Intel Xeon).", "relaxation with r²SCAN, 6 runs (301 atoms): 154 to 1,541 s each on 16 vCPUs (AMD EPYC, Intel Xeon).", "single point with r²SCAN, 3 runs (301 atoms): 286 to 2,205 s each on 32 vCPUs (AMD EPYC, Intel Xeon).", "relaxations with a learned potential, and not DFT (301 atoms): 8 s on one shared H100.", "single point with r²SCAN (301 atoms): 20 s on one H100.", "relaxation with r²SCAN (301 atoms): 26 s on one H100.", "single point with HSE06 (301 atoms): 254 s on one H200.", "single point with HSE06 (301 atoms): 260 s on one H100.", "single point with LAK (301 atoms): 704 s on 32 vCPUs (AMD EPYC).", "single point with LAK (301 atoms): 59 s on one H100.", "single point with PBEsol (301 atoms): 631 s on 32 vCPUs (AMD EPYC).", "single point with PBEsol (301 atoms): 39 s on one H100."]}